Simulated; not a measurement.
{"formula": "Ca2Pt4ZnSb3", "space_group": "P-4m2", "property": "orbital make-up of the electronic states", "method": {"name": "r²SCAN, with Löwdin's projections of the states", "program": "our DFT code", "known_error": "In our tests on 61 crystals, our DFT code and VASP agreed within 0.05 eV on a centre and 1 point on a share nine times in ten, but another choice of orbitals often changes a share by 10 to 60% of itself, and typically moves a centre by 0.1 eV, or by 0.3 for an early metal's d and 0.7 for a metal's p."}, "notes": ["Our DFT code projects the states on free atoms' orbitals, made orthogonal by Löwdin's method, and our own script averages over energy, so counts and shares are approximate.", "A shell's centre is the mean energy of the middle 80% of its filled states, over all its element's atoms, and its marks are the means around their 10% and 90% points. Its count includes its share of the bonds, so a formally empty shell has one too.", "In our tests against measurement (in arXiv:1505.05245 and arXiv:2007.11150), r²SCAN put the d states of Zn and Cd 1.6 to 3.2 eV too high.", "Energies are from the Fermi level, and states are counted down to −12 eV, or −17 for Zn 3d, Sb 5s and Sb 5p. A shell may have gaps between its marks, so its centre is a mean and needn't be a level. Weight in a distant band can pull a mark far out, and the centre too.", "Densities of states are of both spins, and are converged to about 5%, except beside narrow peaks and in dips. Those at the Fermi level are averaged over about 0.1 eV, so beside a steep edge they take in its tail.", "The rest of the states lies in shells that aren't named, such as most elements' outer s, or in no orbital, as between the atoms. Most metals' empty p shells aren't projected on, so their neighbours' counts and shares take in part of that weight.", "The empty d shell of Ca is projected on for the shares, and not for the counts.", "The d shell of Ca is wide enough to take in part of the neighbours' states, so its weight at the Fermi level can be too high.", "These states are calculated without spin–orbit coupling, which would split Pt 5d and Sb 5p."], "structure": {"cell": {"a": 4.508, "c": 10.578}, "sites": [["Ca", "2g", 0, 0.5, 0.2473], ["Pt", "1a", 0, 0, 0], ["Pt", "1b", 0.5, 0.5, 0], ["Pt", "2g", 0, 0.5, 0.6236], ["Zn", "1c", 0.5, 0.5, 0.5], ["Sb", "1d", 0, 0, 0.5], ["Sb", "2g", 0, 0.5, 0.8666]], "relaxed_in": "r²SCAN", "starting_structure": "a calculated one from the Alexandria database"}, "values": {"filled_shells": {"Pt 5d": {"electrons_per_atom": 9.2, "centre_eV": -3.67, "lower_mark_eV": -5.6, "upper_mark_eV": -1.8}, "Zn 3d": {"electrons_per_atom": 10.0, "centre_eV": -7.5, "lower_mark_eV": -7.6, "upper_mark_eV": -6.9}, "Sb 5s": {"electrons_per_atom": 1.7, "centre_eV": -10.41, "lower_mark_eV": -11.6, "upper_mark_eV": -3.7}, "Sb 5p": {"electrons_per_atom": 3.8, "centre_eV": -4.15, "lower_mark_eV": -6.6, "upper_mark_eV": -0.7}}, "states_at_the_fermi_level_per_eV_per_atom": 0.42, "mean_states_per_eV_per_atom_in_ranges_from_the_fermi_level": {"−1.5 to 0 eV": 0.47, "−0.3 to 0 eV": 0.39, "0 to 0.3 eV": 0.45, "0 to 1.5 eV": 0.34}, "shares_at_the_fermi_level_percent": {"Sb 5p": 29, "Pt 5d": 29, "Ca 3d": 18, "Sb 5s": 3, "the rest": 21}, "states_at_the_fermi_level_per_eV_per_atom_of_its_element": {"Ca 3d": 0.37, "Pt 5d": 0.3, "Zn 3d": 0.007, "Sb 5s": 0.045, "Sb 5p": 0.41}}, "ground_state": {"method": "r²SCAN", "program": "our DFT code", "energy_above_hull_meV_per_atom": 77, "magnetic_order": "none"}, "notes_on_the_results": {"notes": ["Within 1.5 eV of the Fermi level the density of states, per eV and atom and averaged over about 0.1 eV, is highest (0.64) at −0.90 eV. Within 1.5 eV of the Fermi level it is lowest (0.28) at +0.95 eV."]}, "run_times": {"this_property": ["Our DFT code, r²SCAN single point with density of states, 2 runs (10 atoms, 256 k-points, 1,575-point k-mesh for the density of states): 46 to 51 s each on 16 vCPUs (Intel Xeon).", "Of these, the runs added for the analysis of the shells (methods run: r²SCAN) used 12 vCPU-minutes.", "Of these, the runs added for the analysis of the Fermi level (methods run: r²SCAN) used 14 vCPU-minutes.", "A calculation may also rest on runs that weren't added for it."]}}